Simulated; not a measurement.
{"material": "Pm-3n Nb₃Te(100) on P6/mmm NbAu₂(11-20)", "family": "joints between two conductors", "design": {"substrate": "NbAu2", "film": "Nb3Te", "fit": 1}, "method": "One abrupt interface between two stoichiometric slabs in vacuum, at 0 K, with the film strained to the substrate. Indices are on the axes of each space group's standard setting. Each crystal was relaxed beforehand in r²SCAN+rVV10 in VASP. The learned potential PET-MAD ranked its faces and endings, and with D3 chose the arrangement, and but for magnetic metals and some other magnets set the film's thinning and inner displacements and each slab's far face, which DFT holds as they are. r²SCAN+rVV10 in our DFT code (PAW, 480 eV, dipole correction) relaxed up to 6 Å on each side of the interface, and the same atoms of each slab alone, for up to three pairs of endings. The values are those of the pair with the highest work of separation less the cost of its two cuts, which is the potential's less what the bare slabs gain in DFT.", "check_against_measurements": {"summary": "The works were compared with published values for 30 pairs. The 6 pairs of solid elements, whose values rest on estimated surface energies, were 0.27 J/m² off (root mean square), but the 24 of a metal on a carbide, nitride or boride, mostly measured as liquid drops and then raised by 28% (the median by which the solid metals' calculated surface energies exceed their liquids' measured surface tensions), were 1.3 J/m² too high on average, and their differences hardly beat predicting none (1.15 against 1.26 J/m²). The work functions of 41 faces, nearly all of elements, were 0.31 eV off, and 0.11 eV too low on average. Works between other compounds, and the distance, are unchecked. About a fifth of the library was added after this comparison: most of its magnets, ordered alloys and semimetals, every crystal of over 24 atoms, and those with Pr, Nd or a noble gas.", "properties": {"work of separation": {"bar": "missed, with an error in a change of 1.18 J/m², against a bar of 0.45 and 1.44 for predicting no change", "least_change_taken_as_resolved": "1.45 J/m²"}, "contact potential": {"bar": "missed, with an error in a change of 0.41 eV, against a bar of 0.30 and 0.82 for predicting no change", "least_change_taken_as_resolved": "0.45 eV"}}}, "warnings": ["Nothing tests how far the two crystals would react in time, or whether this interface could be grown. Other faces, endings or oxygen contents can give very different values."], "substrate": {"formula": "NbAu2", "space_group": "P6/mmm", "lattice_lengths_A": [4.65, 4.65, 2.733], "face": "(11-20)", "cells_in_the_ending": 1, "outer_planes_before_relaxing": "NbAu₂, NbAu₂ at 2.3 Å", "on_the_relaxed_bare_face": "each element's outermost atom lies at a depth of 0.0 Å for Au and 0.3 Å for Nb", "bare_work_function_eV": 5.14}, "film": {"formula": "Nb3Te", "space_group": "Pm-3n", "lattice_lengths_A": [5.254, 5.254, 5.254], "face": "(100)", "cells_in_the_ending": 1, "outer_planes_before_relaxing": "Nb, Nb₂Te at 1.3 Å, Nb at 2.6 Å", "on_the_relaxed_bare_face": "each element's outermost atom lies at a depth of 0.0 Å for Nb and 1.0 Å for Te", "note": "The lattice lengths are the unstrained crystal's, and the bare levels the strained film's.", "bare_work_function_eV": 3.71}, "fit": "3 cells of Nb₃Te(100) on 4 of NbAu₂(11-20), with [010] along [0001], in 88.1 Å² and 120 atoms; the film is strained by +4.1% and +2.2% in the plane and −1.4% along its normal", "values": {"work_of_separation_J_per_m2": 3.49, "shortest_distance_across_A": 2.52, "contact_potential_eV": -1.43}, "standard_errors": {}, "definitions": {"work_of_separation_J_per_m2": "The energy to part the interface into two relaxed slabs, with the film still strained.", "shortest_distance_across_A": "The shortest distance between an atom of the substrate and one of the film.", "contact_potential_eV": "The film's work function less the substrate's, on the bare faces that join."}, "search": ["the learned potential PET-MAD, with D3's dispersion, relaxed 32 placings of 2 pairs of endings, and has a work of separation of 3.73 J/m² for this one", "NbAu₂ ends, before relaxing and in one cell of its face, in NbAu₂, NbAu₂ at 2.3 Å", "Nb₃Te ends, before relaxing and in one cell of its face, in Nb, Nb₂Te at 1.3 Å, Nb at 2.6 Å"], "other_endings": ["in the same DFT with Nb₃Te ending in Nb₂Te, Nb at 1.3 Å, Nb₂Te at 2.6 Å, which ranks 0.20 J/m² behind: contact potential −1.29 eV and work of separation 3.34 J/m², with a bare work function of 3.85 eV for Nb₃Te and Te–Nb nearest across (its joined cell's furthest atom, of Nb, moved 0.51 Å)"], "bonding": "shortest distance across 2.52 Å (Nb–Nb, the film's atom first); contacts within 1.17 times their covalent radii and 0.7 Å of both atoms' shortest: Nb–Nb 6.8 per nm² at 2.52–3.28 Å, Nb–Au 18.2 per nm² at 2.71–3.07 Å, Te–Nb 2.3 per nm² at 3.03 Å", "structure": {"cell_A": [[5.467, 0.0, 0.0], [0.0, 16.109, 0.0], [0.0, 0.0, 35.84]], "symbols": "Nb Au Au Nb Au Au Nb Au Au Nb Au Au Nb Au Au Nb Au Au Nb Au Au Nb Au Au Nb Au Au Nb Au Au Nb Au Au Nb Au Au Nb Au Au Nb Au Au Nb Au Au Nb Au Au Nb Au Au Nb Au Au Nb Au Au Nb Au Au Nb Nb Te Nb Nb Nb Te Nb Nb Nb Te Nb Nb Nb Te Nb Nb Nb Te Nb Nb Nb Te Nb Nb Nb Te Nb Nb Nb Te Nb Nb Nb Te Nb Nb Nb Te Nb Nb Nb Te Nb Nb Nb Te Nb Nb Nb Te Nb Nb Nb Te Nb Nb Nb Te Nb", "substrate_atoms": 60, "positions_from_the_learned_potential_A": [[0.0, 8.06, 6.84], [1.37, 5.47, 6.51], [1.37, 2.59, 6.51], [5.46, 4.03, 8.87], [1.37, 1.36, 8.98], [1.36, 6.7, 8.98], [0.0, 8.05, 11.28], [1.37, 5.37, 11.28], [1.37, 2.68, 11.28], [5.46, 4.03, 13.64], [1.35, 1.34, 13.55], [1.35, 6.71, 13.56], [5.46, 16.09, 16.25], [1.34, 5.46, 15.95], [1.34, 2.6, 15.95], [0.0, 0.0, 6.84], [1.37, 13.52, 6.51], [1.37, 10.64, 6.51], [5.46, 12.08, 8.87], [1.37, 9.41, 8.98], [1.36, 14.75, 8.98], [0.0, 16.11, 11.28], [1.37, 13.42, 11.28], [1.37, 10.74, 11.28], [5.47, 12.08, 13.58], [1.36, 9.41, 13.61], [1.36, 14.75, 13.62], [5.46, 8.07, 16.26], [1.35, 13.41, 15.98], [1.35, 10.74, 15.98], [2.74, 8.06, 6.84], [4.1, 5.47, 6.51], [4.1, 2.59, 6.51], [2.73, 4.03, 8.87], [4.1, 1.36, 8.98], [4.1, 6.7, 8.98], [2.73, 8.05, 11.28], [4.1, 5.37, 11.28], [4.1, 2.68, 11.28], [2.73, 4.03, 13.65], [4.11, 1.34, 13.55], [4.11, 6.71, 13.56], [2.73, 0.15, 15.72], [4.12, 5.46, 15.95], [4.12, 2.6, 15.95], [2.74, 0.0, 6.84], [4.1, 13.52, 6.51], [4.1, 10.64, 6.51], [2.73, 12.08, 8.87], [4.1, 9.41, 8.98], [4.1, 14.75, 8.98], [2.73, 16.11, 11.28], [4.1, 13.42, 11.28], [4.1, 10.74, 11.28], [2.73, 12.08, 13.59], [4.1, 9.41, 13.61], [4.1, 14.75, 13.62], [2.73, 7.91, 15.71], [4.11, 13.41, 15.98], [4.11, 10.74, 15.98], [4.05, 1.33, 28.95], [1.4, 1.34, 28.94], [0.0, 14.75, 29.33], [2.74, 14.76, 28.03], [5.46, 16.11, 26.64], [5.47, 13.42, 26.64], [2.73, 1.34, 26.5], [2.73, 14.76, 25.36], [4.11, 1.34, 24.02], [1.36, 1.34, 24.02], [5.46, 14.76, 24.02], [2.73, 14.75, 22.77], [5.46, 0.0, 21.44], [5.46, 13.41, 21.43], [2.73, 1.33, 21.41], [2.73, 14.75, 20.21], [4.07, 1.38, 18.77], [1.39, 1.38, 18.77], [5.46, 14.8, 18.88], [2.73, 14.95, 17.79], [4.05, 12.07, 28.95], [1.4, 12.08, 28.94], [0.0, 9.38, 29.33], [2.74, 9.39, 28.03], [5.46, 10.74, 26.64], [5.47, 8.05, 26.64], [2.73, 12.08, 26.5], [2.73, 9.39, 25.36], [4.11, 12.08, 24.02], [1.36, 12.08, 24.02], [5.46, 9.39, 24.02], [2.73, 9.4, 22.77], [5.46, 10.75, 21.43], [5.47, 8.05, 21.44], [2.73, 12.08, 21.41], [2.73, 9.41, 20.21], [4.05, 12.08, 18.75], [1.41, 12.08, 18.75], [5.46, 9.36, 18.88], [2.73, 9.21, 17.8], [4.05, 6.7, 28.95], [1.4, 6.71, 28.94], [0.0, 4.01, 29.33], [2.74, 4.02, 28.03], [5.46, 5.37, 26.64], [5.47, 2.68, 26.64], [2.73, 6.71, 26.5], [2.73, 4.02, 25.36], [4.11, 6.71, 24.02], [1.36, 6.71, 24.02], [5.46, 4.03, 24.02], [2.73, 4.02, 22.78], [5.46, 5.37, 21.47], [5.47, 2.68, 21.47], [2.73, 6.72, 21.41], [2.73, 4.02, 20.25], [4.08, 6.67, 18.77], [1.39, 6.67, 18.77], [5.46, 4.02, 18.94], [2.73, 4.02, 17.81]], "relaxed_positions_A": [[0.0, 8.06, 6.84], [1.37, 5.47, 6.51], [1.37, 2.59, 6.51], [5.46, 4.03, 8.87], [1.37, 1.36, 8.98], [1.36, 6.7, 8.98], [0.0, 8.05, 11.28], [1.37, 5.37, 11.28], [1.37, 2.68, 11.28], [5.47, 4.03, 13.63], [1.35, 1.34, 13.57], [1.35, 6.71, 13.57], [5.47, 16.07, 16.14], [1.33, 5.44, 15.96], [1.33, 2.61, 15.96], [0.0, 0.0, 6.84], [1.37, 13.52, 6.51], [1.37, 10.64, 6.51], [5.46, 12.08, 8.87], [1.37, 9.41, 8.98], [1.36, 14.75, 8.98], [0.0, 16.11, 11.28], [1.37, 13.42, 11.28], [1.37, 10.74, 11.28], [5.47, 12.08, 13.57], [1.36, 9.41, 13.62], [1.36, 14.76, 13.62], [5.47, 8.09, 16.14], [1.35, 13.41, 15.97], [1.35, 10.75, 15.97], [2.74, 8.06, 6.84], [4.1, 5.47, 6.51], [4.1, 2.59, 6.51], [2.73, 4.03, 8.87], [4.1, 1.36, 8.98], [4.1, 6.7, 8.98], [2.73, 8.05, 11.28], [4.1, 5.37, 11.28], [4.1, 2.68, 11.28], [2.73, 4.03, 13.61], [4.11, 1.34, 13.57], [4.11, 6.71, 13.57], [2.73, 0.19, 15.76], [4.13, 5.44, 15.96], [4.13, 2.61, 15.96], [2.74, 0.0, 6.84], [4.1, 13.52, 6.51], [4.1, 10.64, 6.51], [2.73, 12.08, 8.87], [4.1, 9.41, 8.98], [4.1, 14.75, 8.98], [2.73, 16.11, 11.28], [4.1, 13.42, 11.28], [4.1, 10.74, 11.28], [2.73, 12.08, 13.6], [4.1, 9.41, 13.62], [4.1, 14.76, 13.62], [2.73, 7.87, 15.76], [4.12, 13.41, 15.97], [4.12, 10.75, 15.97], [4.05, 1.33, 28.97], [1.4, 1.34, 28.96], [0.0, 14.75, 29.35], [2.74, 14.76, 28.04], [5.46, 16.11, 26.66], [5.46, 13.42, 26.66], [2.73, 1.34, 26.52], [2.73, 14.76, 25.38], [4.11, 1.34, 24.04], [1.36, 1.34, 24.04], [5.46, 14.76, 24.04], [2.73, 14.76, 22.8], [5.46, 0.01, 21.46], [5.46, 13.41, 21.47], [2.73, 1.34, 21.43], [2.73, 14.8, 20.26], [4.06, 1.36, 18.75], [1.41, 1.36, 18.75], [5.47, 14.81, 18.89], [2.73, 14.83, 17.81], [4.05, 12.07, 28.97], [1.4, 12.08, 28.96], [0.0, 9.38, 29.35], [2.74, 9.39, 28.04], [5.46, 10.74, 26.66], [5.46, 8.05, 26.66], [2.73, 12.08, 26.52], [2.73, 9.39, 25.38], [4.11, 12.08, 24.04], [1.36, 12.08, 24.04], [5.46, 9.4, 24.04], [2.73, 9.4, 22.8], [5.46, 10.75, 21.47], [5.46, 8.05, 21.46], [2.73, 12.08, 21.41], [2.73, 9.36, 20.26], [4.02, 12.08, 18.74], [1.44, 12.08, 18.74], [5.46, 9.35, 18.89], [2.73, 9.33, 17.81], [4.05, 6.7, 28.97], [1.4, 6.71, 28.96], [0.0, 4.01, 29.35], [2.74, 4.02, 28.04], [5.46, 5.37, 26.66], [5.46, 2.68, 26.66], [2.73, 6.71, 26.52], [2.73, 4.02, 25.38], [4.11, 6.71, 24.04], [1.36, 6.71, 24.04], [5.46, 4.03, 24.04], [2.73, 4.02, 22.8], [5.46, 5.38, 21.5], [5.46, 2.67, 21.5], [2.73, 6.71, 21.43], [2.73, 4.03, 20.26], [4.06, 6.69, 18.75], [1.41, 6.69, 18.75], [5.46, 4.03, 18.96], [2.73, 4.03, 17.82]], "largest_force_eV_per_A": 0.06}, "run_times": ["structure search with the learned potential PET-MAD and D3 (120 atoms): 167 s on 16 vCPUs (Intel Xeon).", "r²SCAN+rVV10 relaxation of a slab in our DFT code, 5 runs (60 to 120 atoms): 172 to 2,055 s each on 16 vCPUs (Intel Xeon).", "r²SCAN+rVV10 single point of a slab in our DFT code, 5 runs (60 to 120 atoms): 76 to 806 s each on 16 vCPUs (Intel Xeon)."]}